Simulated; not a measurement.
{"formula": "Sr2AuRhO6", "space_group": "C2/m", "property": "orbital make-up of the electronic states", "method": {"name": "r²SCAN, with Löwdin's projections of the states", "program": "our DFT code", "known_error": "In our tests on 61 crystals, our DFT code and VASP agreed within 0.05 eV on a centre and 1 point on a share nine times in ten, but another choice of orbitals often changes a share by 10 to 60% of itself, and typically moves a centre by 0.1 eV, or by 0.3 for an early metal's d and 0.7 for a metal's p."}, "notes": ["Our DFT code projects the states on free atoms' orbitals, made orthogonal by Löwdin's method, and our own script averages over energy, so counts and shares are approximate.", "A shell's centre is the mean energy of the middle 80% of its filled states, over all its element's atoms, and its marks are the means around their 10% and 90% points. Its count includes its share of the bonds, so a formally empty shell has one too.", "What a shell has below the lowest energy that is counted, as in the 2s bands of N, O and F, is left out, so its count can be short.", "Energies are from the valence-band top, and states are counted down to −12 eV. A shell may have gaps between its marks, so its centre is a mean and needn't be a level. Weight in a distant band can pull a mark far out, and the centre too.", "The shares of the highest filled and the lowest empty state are means over any states that are degenerate with them. Those within 0.3 eV can differ, since a flatter band nearby can outweigh that state.", "The rest of the states lies in shells that aren't named, such as most elements' outer s, or in no orbital, as between the atoms. Most metals' empty p shells aren't projected on, so their neighbours' counts and shares take in part of that weight.", "The empty d shell of Sr is projected on for the shares, and not for the counts.", "The d shell of Sr is wide enough to take in part of the neighbours' states, so its weight in the filled states can be too high.", "These states are calculated without spin–orbit coupling, which would split Au 5d.", "The remaining notes are on the crystal's structure and ground state.", "The magnetic orders were compared without spin–orbit coupling, which is strong on Rh, and can change which is lowest.", "r²SCAN can choose the wrong magnetic order, or give one to a crystal that really has none."], "caution": "The crystal's structure or ground state is in some doubt; see the notes after the results.", "structure": {"cell": {"a": 10.674, "b": 5.41, "c": 5.145, "beta": 111.67}, "sites": [["Sr", "4i", 0.2313, 0, 0.7111], ["Au", "2a", 0, 0, 0], ["Rh", "2d", 0, 0.5, 0.5], ["O", "4i", 0.3273, 0, 0.2266], ["O", "8j", 0.0773, 0.2467, 0.3068]], "relaxed_in": "r²SCAN", "starting_structure": "a calculated one from the Alexandria database"}, "values": {"filled_shells": {"Au 5d": {"electrons_per_atom": 8.7, "centre_eV": -4.73, "lower_mark_eV": -6.8, "upper_mark_eV": -1.7}, "Rh 4d": {"electrons_per_atom": 6.7, "centre_eV": -4.18, "lower_mark_eV": -6.6, "upper_mark_eV": -0.7}, "O 2p": {"electrons_per_atom": 5.0, "centre_eV": -3.07, "lower_mark_eV": -6.2, "upper_mark_eV": -1.1}}, "shares_within_0.3_eV_of_the_valence_band_top_percent": {"O 2p": 51, "Rh 4d": 38, "Au 5d": 6, "Sr 4d": 2, "the rest": 3}, "shares_within_0.3_eV_of_the_conduction_band_bottom_percent": {"O 2p": 47, "Rh 4d": 45, "Sr 4d": 4, "Au 5d": 1, "the rest": 3}, "shares_of_the_highest_filled_state_percent": {"O 2p": 50, "Rh 4d": 33, "Au 5d": 11, "Sr 4d": 2, "the rest": 3}, "shares_of_the_lowest_empty_state_percent": {"Rh 4d": 49, "O 2p": 39, "Sr 4d": 7, "Au 5d": 2, "the rest": 4}}, "ground_state": {"method": "r²SCAN", "program": "our DFT code", "energy_above_hull_meV_per_atom": 60, "magnetic_order": "antiferromagnetic", "kind_of_order_is_decided_in_this_method": false}, "notes_on_the_results": {"notes": ["The remaining notes are on the crystal's structure and ground state.", "The magnetic order is undecided, since the lowest states are too close to rank with confidence.", "The gap depends on the order: in r²SCAN and on the same k-points, another state, with a net moment of 2.0 μB per formula unit, has a gap that is 0.11 eV narrower.", "Without a U, the gap in r²SCAN of a compound with moments on an open d shell can be several times too narrow."]}, "run_times": {"this_property": ["Our DFT code, r²SCAN single point with density of states, 2 runs (20 atoms, 108 k-points, 660-point k-mesh for the density of states, spin-polarised): 86 s to 1.8 min each on 16 vCPUs (AMD EPYC).", "Of these, the runs added for the analysis of the shells (methods run: r²SCAN) used 23 vCPU-minutes.", "Of these, the runs added for the analysis of the band edges (methods run: r²SCAN) used 28 vCPU-minutes.", "A calculation may also rest on runs that weren't added for it."]}}